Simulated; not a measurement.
{"formula": "TlAc2CoO6", "space_group": "P4mm", "property": "magnetic ground state among collinear orders", "method": {"name": "r²SCAN+U (U = 2.3 eV on Co)", "program": "dft", "known_error": "On oxides and halides with a U in our tests, it told rightly whether a magnet has a net moment or is an antiferromagnet in 158 of 184, missed measured ordered moments by 0.3 μB on average, and gave an order to 10 of 11 that really have none."}, "notes": ["The moments are spins alone, and a site's is that within a sphere whose radius is about 0.4 of its atom's shortest bond.", "A label such as O2 counts that element's sites, in the structure's order.", "The values with spin–orbit coupling rest on a further run, with no atom moved and the spins started along c. All the others leave it out.", "In our tests on oxides, the gap in r²SCAN with a U missed measured ones by 0.5 eV on average, and was about as often too wide as too narrow."], "caution": "Some of these results are doubtful; see the notes after them.", "values": {"magnetic_order": "antiferromagnetic", "kind_of_order_is_decided_in_this_method": false, "net_moment_μB_per_formula_unit": 0.0, "site_moments_μB": {"Co": [2.81, -2.81], "O2": [0.31, -0.31], "O3": [0.08, -0.08]}, "with_spin_orbit": {"sizes_of_spin_moments_μB": {"Co": 2.81, "O": {"from": 0.0, "to": 0.31}}}, "without_it_on_the_same_k_points": {"sizes_of_spin_moments_μB": {"Co": 2.81, "O": {"from": 0.0, "to": 0.31}}}, "list_of_orders": [{"order": "the ground state's order (spins opposed in none of the Co–Co pairs at 4.89 Å and all at 5.63 Å)", "energy_meV_per_magnetic_atom": -33}, {"order": "spins opposed in all of the Co–Co pairs at 4.89 Å and all at 5.63 Å", "energy_meV_per_magnetic_atom": -31}, {"order": "spins opposed in none of the Co–Co pairs at 4.89 Å and half at 5.63 Å", "energy_meV_per_magnetic_atom": -16.0}, {"order": "spins opposed in all of the Co–Co pairs at 4.89 Å and half at 5.63 Å", "energy_meV_per_magnetic_atom": -13.8}, {"order": "parallel spins", "energy_meV_per_magnetic_atom": 0}]}, "structure": {"cell": {"a": 5.626, "c": 4.879}, "sites": [["Tl", "1a", 0, 0, 0], ["Co", "1b", 0.5, 0.5, -0.0004], ["Ac", "2c", 0.5, 0, 0.4486], ["O", "1a", 0, 0, 0.5624], ["O", "1b", 0.5, 0.5, 0.633], ["O", "4d", 0.2647, 0.2647, 0.1392]], "relaxed_in": "r²SCAN+U (U = 2.3 eV on Co)", "starting_structure": "a calculated one from the Alexandria database"}, "ground_state": {"method": "r²SCAN+U", "program": "dft", "energy_above_hull_meV_per_atom": 126}, "notes_on_the_results": {"notes": ["By their coarse meshes of k-points, the list's energies can be several meV off.", "Spins are parallel out to 4.88 Å, and opposed in all of the Co–Co pairs at 5.63 Å and in all at 7.45 Å. The spins form alternating (110) layers, 4.0 Å apart.", "This is the lowest state found from seven collinear starts. The list's distances and energies, per Co, are from rougher runs with fewer k-points, on the structure relaxed from parallel spins. With the two compared states relaxed and with the full k-points, this state lies 33 meV per Co below parallel spins. The list leaves out further states, from −1.7 up.", "The electrons with a U may settle in several states, and this is the lowest that a search found in this cell."]}}